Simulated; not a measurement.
{"step": "HI* → H* + I*", "face": "β-Mo₂N(001)", "about": "Part of a network of reactions for the thermal atomic layer deposition of Mo2N on itself. The slab was cut from the crystal at rev-vdW-DF2's lattice (a = 4.244, c = 7.987 Å), and is 10.3 Å thick, with its lowest 67% of atoms held and Mo and N outermost. In rev-vdW-DF2 it had the lowest surface energy of 12 endings with the film's own formula, of 8 low-index faces that aren't polar, each in its smallest cell. In rev-vdW-DF2's tests of this slab with Cl, CO and an adatom, a finer k-mesh than the energies' moved an energy of adsorption by up to 0.03 eV (1.3%), a wider cell (where the site was the same) by 0.01 eV (0.4%), and more held layers by 0.01 eV (0.6%), where the percentages are of those energies' mean size. In rev-vdW-DF2 3.5% of the bulk crystal's phonon modes are imaginary, down to 125i cm⁻¹, so it may distort, though this slab didn't. By that functional's static energies this ending would take up more N wherever the film is stable, so a lone fragment here binds to a face that would probably be partly covered. Vibrations are taken on a rigid slab, so by the reduced mass the stretch of a bond to one of its N, other than H's, can be a quarter or more too low. The film is taken to be this form of the crystal, though it may grow in another, or be amorphous.", "method": "Plane-wave PAW DFT in our DFT code. rev-vdW-DF2 made the structures and vibrations, from starts that learned potentials proposed, and r²SCAN+rVV10, optB88-vdW and RPBE are single points on those structures. optB88-vdW is close kin to rev-vdW-DF2, so their agreement shows little, and RPBE has no dispersion, so it binds large fragments too weakly. A star marks what is adsorbed. Each fragment is alone in its cell on a clean face, where a film that grows is crowded and rough. Energies are electronic, with no zero-point energy unless they say so. The slab is Mo72N36, with its lowest 72 atoms held, in a cell of 1.08 nm² by 27.5 Å, with a dipole correction. Its k-mesh is 2×2 shifted for structures and 3×3 shifted for energies, which are extrapolated from a Gaussian smearing of 0.2 eV. Each energy had a search for lower electronic states. rev-vdW-DF2's also tested for a magnet, and the other methods have spin only where it found one. Wavenumbers are with the slab held still, so by the reduced mass the stretch of a bond to one of its atoms is too low, by up to about half where that atom is much the lighter. Reactants and products are each at their lowest found, and apart, from runs that aren't among those timed here. Free molecules and solids were relaxed in rev-vdW-DF2 too, in cells and meshes of their own, and each method has one cutoff for them and the slab. Atoms count as bonded within 1.22 times the sum of their covalent radii plus 0.1 Å, and hollows of different stacking aren't told apart.", "search": "The learned potential PET-MAD began 18 scans and 40 guesses with the bonds half made, and refined the lowest, which it also tried at 24 other places. Another learned potential climbed from 32 copies of the lowest tops. DFT tried 3 of the lowest paths, and a lower one may exist. Moves between sites and conformers are taken to be faster than the step. One calculator jumped between all these structures, which is the likely cause of any warning on its trajectory's energy.", "known_errors": ["Against 15 barriers of small molecules on Ru, Rh, Ir and NiAl, derived from measurements (three are those of functionals that match molecular beams, one of them RPBE), the mean absolute error was 0.41 eV (46% of the mean size) in rev-vdW-DF2, 0.50 (55%) in r²SCAN+rVV10, 0.35 (39%) in optB88-vdW and 0.16 (18%) in RPBE. On average rev-vdW-DF2 put the 7 from the gas 0.56 eV (77%) too low, the 5 splittings on the surface 0.29 eV (31%) too low and the 3 recombinations 0.28 eV (22%) too high. In rev-vdW-DF2, 29 differences between them of over 0.2 eV (0.87 on average) were 58% off, and 86% had the right sign. So rev-vdW-DF2 missed our pass mark (0.2 eV and 25%, with differences under 50% off and 85% right in sign). RPBE met it. Trends between faces are barely tested. No measured case had a halogen, a precursor or a large ligand, or was on Mo or a silicide.", "A random 162 steps were searched again on PET-MAD alone, about three times as hard and from another seed. In rev-vdW-DF2 its top was over 0.1 eV lower (about 14% of a typical barrier) in 24, and that much higher in 11. Only 10 of the lower ones were converged saddles that lead to the products, and those were at most 0.5 eV lower.", "As a test of the program alone, VASP made r²SCAN+rVV10 single points on the same structures for 1099 steps of smaller fragments without spin. Its barriers differed from our DFT code's by a mean 0.004 eV (0.6% of their mean size), and by at most 0.03."], "outcome": "The top is a saddle that was converged on DFT's forces, with a negative curvature along its mode. DFT relaxations from its two sides gave the structures before and after it. Those could stop at 0.05 eV/Å, so either may be a shelf and no true minimum.", "top_above_the_reactants_eV": {"rev-vdW-DF2": 0.13, "r²SCAN+rVV10": 0.12, "optB88-vdW": 0.14, "RPBE": 0.23, "range": "0.11 eV, 71% of their mean size (0.02 eV without RPBE)"}, "top_above_the_free_molecule_eV": {"rev-vdW-DF2": -0.69, "r²SCAN+rVV10": -0.74, "optB88-vdW": -0.68, "RPBE": 0.07, "range": "0.81 eV, 149% of their mean size (0.06 eV without RPBE)", "signs": "differ, but only by RPBE's"}, "reaction_energy_eV": {"rev-vdW-DF2": -2.35, "r²SCAN+rVV10": -2.51, "optB88-vdW": -2.29, "RPBE": -2.16, "range": "0.35 eV, 15% of their mean size (0.22 eV without RPBE)", "signs": "agree"}, "rates": {"about": "By transition-state theory, at kT/h over the highest in free energy of the top and the two sides, with no tunnelling, diffusion or count of equivalent paths. Where two fragments meet, a constant is per site, and is to be multiplied by both coverages. The adsorbate's atoms vibrate harmonically on a rigid slab, with imaginary modes and those under 50 cm⁻¹ raised to that, which understates the entropy of what is loosely bound.", "°C": [200, 300, 400], "forward": {"rev-vdW-DF2_zero_point_change_to_the_top_eV": -0.05, "rev-vdW-DF2_prefactor_over_the_top_at_300_°C_per_s": "5.3e+12", "log10_rate_constant_per_s": {"rev-vdW-DF2": [11.8, 12.0, 12.1], "r²SCAN+rVV10": [11.9, 12.1, 12.2], "optB88-vdW": [11.7, 11.9, 12.1], "RPBE": [10.8, 11.1, 11.4], "range": [1.1, 1.0, 0.8], "range_without_RPBE": [0.2, 0.2, 0.1]}}, "backward": {"rev-vdW-DF2_zero_point_change_to_the_top_eV": -0.04, "rev-vdW-DF2_prefactor_over_the_top_at_300_°C_per_s": "1.2e+13", "log10_rate_constant_per_s": {"rev-vdW-DF2": [-12.9, -8.4, -5.1], "r²SCAN+rVV10": [-14.5, -9.6, -6.2], "optB88-vdW": [-12.4, -7.9, -4.7], "RPBE": [-12.0, -7.5, -4.4], "range": [2.5, 2.1, 1.8], "range_without_RPBE": [2.1, 1.7, 1.5]}}, "from_the_gas": {"about": "Of an ideal gas that is trapped at every collision, and then either leaves or takes this step, on 15 sites a nm².", "collisions_per_site_and_s_at_10_Pa": [7100.0, 6500.0, 6000.0], "log10_chance_per_collision": {"rev-vdW-DF2": [0.0, 0.0, 0.0], "r²SCAN+rVV10": [0.0, 0.0, 0.0], "optB88-vdW": [0.0, 0.0, 0.0], "RPBE": [-2.7, -2.5, -2.4], "range": [2.7, 2.5, 2.4], "range_without_RPBE": [0.0, 0.0, 0.0]}}}, "in_rev-vdW-DF2": {"apart": {"HI*": "I to 2 Mo", "H*": "H to 4 Mo", "I*": "I to 4 Mo"}, "along_the_path": {"before": {"eV_against_the_top_on_the_structures_mesh": -0.16, "parting_I1–H2_Å": 1.76, "bonded": "I to 2 Mo"}, "top": {"eV_against_the_top_on_the_structures_mesh": 0.0, "parting_I1–H2_Å": 1.84, "bonded": "I to 2 Mo"}, "after": {"eV_against_the_top_on_the_structures_mesh": -2.46, "parting_I1–H2_Å": 4.54, "bonded": "I to 4 Mo; H to 4 Mo"}}, "at_the_top": {"bonds_to_the_slab_Å": {"I1–Mo(s)": [2.86, 2.92]}, "own_bonds_Å": {"I1–H2": 1.84}, "bader_charge_e": -0.2, "bader_charges_e": {"I1": -0.09, "H2": -0.11}, "work_function_eV": {"clean": 4.15, "with_it": 4.07}, "d_band_centre_of_the_bonded_atoms_when_clean_eV": -0.3, "largest_move_of_a_slab_atom_Å": 0.24, "wavenumbers_cm-1": "363i 47 51 104 403 860", "structure_Å": "I1 0.00 0.00 2.17; H2 -0.33 -1.81 2.22; Mo(s) -1.30 -0.25 -0.36; Mo(s) 1.63 -0.22 -0.24"}}, "notes": ["No barrier was sought between the gas and its adsorbed state."], "run_times": ["a search for a fragment's poses with the learned potential PET-MAD (110 atoms): 262 s on 16 vCPUs (Intel Xeon).", "a search for a step's saddles with the learned potential PET-MAD (110 atoms): 1,148 s on 16 vCPUs (AMD EPYC).", "rev-vdW-DF2 search for a saddle and its ends in our DFT code, with the learned potential PET-MAD choosing the steps, 2 runs (110 atoms): 1,570 to 1,685 s each on 16 vCPUs (AMD EPYC, Intel Xeon).", "rev-vdW-DF2 relaxation of a slab in our DFT code (108 atoms): 56 s on 16 vCPUs (AMD EPYC).", "rev-vdW-DF2 single point on a slab in our DFT code, with a search for lower electronic states, 3 runs (108 to 110 atoms): 31 to 1,487 s each on 16 vCPUs (AMD EPYC, Intel Xeon).", "r²SCAN+rVV10 single point on a slab in our DFT code, with a search for lower electronic states, 2 runs (108 to 110 atoms): 227 to 384 s each on 16 vCPUs (AMD EPYC, Intel Xeon).", "optB88-vdW single point on a slab in our DFT code, with a search for lower electronic states, 2 runs (108 to 110 atoms): 95 to 98 s each on 16 vCPUs (Intel Xeon).", "RPBE single point on a slab in our DFT code, with a search for lower electronic states, 2 runs (108 to 110 atoms): 85 to 122 s each on 16 vCPUs (AMD EPYC, Intel Xeon).", "searches for saddles and their ends with a learned potential, and not DFT (110 atoms): 19 s on one shared H100.", "rev-vdW-DF2 force constants of an adsorbate by finite differences in our DFT code (110 atoms): 572 s on 16 vCPUs (Intel Xeon)."]}